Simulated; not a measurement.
{"material": "Al₀.₅Ga₀.₅As₀.₆₂₅Sb₀.₃₇₅/MgS₀.₃₁₂₅Se₀.₄₃₇₅Te₀.₂₅ on InP(110)", "family": "junctions between semiconductors of different families", "design": {"substrate": "InP", "face": "110", "first": "Al0.5Ga0.5As0.625Sb0.375", "second": "MgS0.3125Se0.4375Te0.25"}, "junction": "Al₀.₅Ga₀.₅As₀.₆₂₅Sb₀.₃₇₅/MgS₀.₃₁₂₅Se₀.₄₃₇₅Te₀.₂₅ on InP(110)", "substrate": "InP", "face": "110", "method": "VASP. Each layer is strained to the substrate's lattice and relaxed in r²SCAN+rVV10. Its band edges are HSE06's, plus the shift that spin–orbit coupling gives the valence edge in r²SCAN. A superlattice of the two, relaxed in r²SCAN, lines them up. An alloy's conduction edge is the centre of its lowest unfolded valley. Its valence edge comes from the centre of its cell's three top levels, split again by the standard three-band formula, with its parents' calculated splitting under this strain and the cell's own strength of spin–orbit coupling.", "check_against_measurements": {"summary": "Against 14 measured junctions between families, the barrier for holes missed by 0.38 eV on average and by up to 0.75. Ten have germanium or its tin alloy as one side, six of them from one laboratory, and all ten steps came out too large in size. Only two join a III–V to a II–VI, and both came out about 0.2 eV too small. The other two, with silicon and copper chloride, came out 0.6 eV too small, and silicon-rich layers were left out of these rules after that was seen. Ten were measured on (001), where the offset depends on the interface's make-up, and all were calculated on (110). Barriers for electrons missed by 0.34 on average, their changes were no better than predicting none, and the gaps weren't scored.", "properties": {"barrier for holes": {"bar": "missed, with values 0.38 eV off on average against a bar of 0.34, though its error in a change is 0.17 where predicting no change has 0.49", "least_change_taken_as_resolved": "0.65 eV"}}, "failed": {"barrier for electrons": "an error in a change of 0.34 eV, against a bar of 0.17 and 0.33 for predicting no change"}}, "limits": "The atoms are at rest and the interfaces abrupt. Each layer is taken as coherent and uniform, whether or not it could be grown so. This method's gaps are mostly too small, by up to about 0.3 eV in cubic III–V compounds, 0.5 in cubic II–VI ones and 0.9 in ZnO, so it can close a narrow gap that is really open. Real interfaces between families mix and dope each other, which is left out. Against the centre of the top levels in cells of 256 atoms, in r²SCAN without spin–orbit coupling, an alloy's valence edge was mostly within 0.04 eV, but up to 0.12 too low in alloys of very unlike anions, whose highest, partly localised level lay up to 0.18 above it. The small cell also mixes the valleys, so the conduction edge can lie 0.3 eV above the cell's lowest level, and is then uncertain by about 0.1.", "definition": "A barrier is the step in energy that a carrier meets in passing from the first layer into the second, as the mean of the superlattice's two interfaces. For electrons it is the second layer's conduction edge less the first's, and for holes the first layer's valence edge less the second's.", "barriers_eV": {"HSE06": {"electrons": 0.118, "holes": 1.488}, "HSE06 with spin–orbit coupling": {"electrons": 0.118, "holes": 1.48}}, "alignment_as_calculated": "of type I, with both carriers in the first layer, though its smaller barrier is near enough to zero for the method's error to change the type", "first_layer": {"material": "Al0.5Ga0.5As0.625Sb0.375", "cell": "one special quasirandom structure of 32 atoms", "unstrained_a_by_Vegards_law_A": 5.838, "mean_strain_in_plane_percent": 0.81, "strain_along_growth_axis_percent": -0.36, "mean_tensile_stress_in_plane_GPa": 1.2, "mean_bond_lengths_A": {"Al–As": 2.485, "Al–Sb": 2.641, "Ga–As": 2.486, "Ga–Sb": 2.626}, "band_gap_eV": {"HSE06": 1.464, "HSE06 with spin–orbit coupling": 1.338}, "HSE06_valleys_above_conduction_edge_eV": {"Γ": [0.0], "L": [0.21, 0.11, 0.27, 0.29], "X": [0.29, 0.29, 0.23], "Δ": [0.28, 0.28, 0.26]}, "splitting_of_top_two_valence_bands_from_its_parents_under_this_strain_eV": 0.064, "small_cells_own_highest_level_above_the_valence_edge_eV": 0.043, "structure_before_relaxing": {"cell_A": [[8.323, 0.0, 0.0], [0.0, 11.77, 0.0], [0.0, 0.0, 8.217]], "symbols": ["Al", "As", "Al", "Sb", "Al", "As", "Al", "As", "Al", "As", "Al", "Sb", "Ga", "As", "Ga", "As", "Al", "As", "Al", "Sb", "Ga", "Sb", "Ga", "As", "Ga", "As", "Ga", "Sb", "Ga", "Sb", "Ga", "As"], "positions_A": [[0.0, 0.0, 1.027], [0.0, 1.471, 3.081], [2.081, 2.942, 3.081], [2.081, 4.414, 1.027], [0.0, 0.0, 5.135], [0.0, 1.471, 7.189], [2.081, 2.942, 7.189], [2.081, 4.414, 5.135], [0.0, 5.885, 1.027], [0.0, 7.356, 3.081], [2.081, 8.828, 3.081], [2.081, 10.299, 1.027], [0.0, 5.885, 5.135], [0.0, 7.356, 7.189], [2.081, 8.828, 7.189], [2.081, 10.299, 5.135], [4.161, 0.0, 1.027], [4.161, 1.471, 3.081], [6.242, 2.942, 3.081], [6.242, 4.414, 1.027], [4.161, 0.0, 5.135], [4.161, 1.471, 7.189], [6.242, 2.942, 7.189], [6.242, 4.414, 5.135], [4.161, 5.885, 1.027], [4.161, 7.356, 3.081], [6.242, 8.828, 3.081], [6.242, 10.299, 1.027], [4.161, 5.885, 5.135], [4.161, 7.356, 7.189], [6.242, 8.828, 7.189], [6.242, 10.299, 5.135]]}, "structure_after_relaxing": {"cell_A": [[8.323, 0.0, 0.0], [0.0, 11.77, 0.0], [0.0, 0.0, 8.227]], "symbols": ["Al", "As", "Al", "Sb", "Al", "As", "Al", "As", "Al", "As", "Al", "Sb", "Ga", "As", "Ga", "As", "Al", "As", "Al", "Sb", "Ga", "Sb", "Ga", "As", "Ga", "As", "Ga", "Sb", "Ga", "Sb", "Ga", "As"], "positions_A": [[-0.0, 0.182, 1.035], [0.002, 1.473, 3.149], [2.063, 2.862, 3.2], [2.048, 4.424, 1.056], [-0.002, -0.031, 5.116], [-0.006, 1.476, 7.122], [1.974, 2.969, 7.071], [2.047, 4.422, 5.1], [0.002, 6.084, 1.035], [-0.001, 7.364, 3.151], [2.068, 8.735, 3.202], [2.045, 10.289, 1.051], [-0.004, 5.861, 5.115], [0.002, 7.372, 7.12], [1.997, 8.847, 7.074], [2.049, 10.304, 5.096], [4.161, 0.076, 1.15], [4.161, 1.474, 3.178], [6.261, 2.853, 3.197], [6.28, 4.421, 1.054], [4.165, -0.13, 5.079], [4.162, 1.48, 7.147], [6.326, 2.969, 7.083], [6.277, 4.412, 5.099], [4.166, 5.958, 1.133], [4.166, 7.346, 3.17], [6.257, 8.745, 3.19], [6.275, 10.29, 1.052], [4.168, 5.757, 5.074], [4.163, 7.358, 7.147], [6.329, 8.843, 7.077], [6.273, 10.298, 5.1]]}}, "second_layer": {"material": "MgS0.3125Se0.4375Te0.25", "cell": "one special quasirandom structure of 32 atoms", "unstrained_a_by_Vegards_law_A": 5.974, "mean_strain_in_plane_percent": -1.49, "strain_along_growth_axis_percent": 1.25, "mean_tensile_stress_in_plane_GPa": -1.1, "mean_bond_lengths_A": {"Mg–S": 2.472, "Mg–Se": 2.564, "Mg–Te": 2.732}, "band_gap_eV": {"HSE06": 3.07, "HSE06 with spin–orbit coupling": 2.936}, "HSE06_valleys_above_conduction_edge_eV": {"Γ": [0.0], "X": [0.48, 0.48, 0.41], "Δ": [0.66, 0.65, 0.6], "L": [1.54, 1.55, 1.4, 1.39]}, "splitting_of_top_two_valence_bands_from_its_parents_under_this_strain_eV": 0.099, "small_cells_own_highest_level_above_the_valence_edge_eV": 0.218, "structure_before_relaxing": {"cell_A": [[8.323, 0.0, 0.0], [0.0, 11.77, 0.0], [0.0, 0.0, 8.525]], "symbols": ["Mg", "S", "Mg", "Se", "Mg", "Te", "Mg", "Te", "Mg", "Se", "Mg", "S", "Mg", "S", "Mg", "S", "Mg", "Se", "Mg", "Se", "Mg", "S", "Mg", "Te", "Mg", "Se", "Mg", "Se", "Mg", "Se", "Mg", "Te"], "positions_A": [[0.0, 0.0, 1.066], [0.0, 1.471, 3.197], [2.081, 2.942, 3.197], [2.081, 4.414, 1.066], [0.0, 0.0, 5.328], [0.0, 1.471, 7.459], [2.081, 2.942, 7.459], [2.081, 4.414, 5.328], [0.0, 5.885, 1.066], [0.0, 7.356, 3.197], [2.081, 8.828, 3.197], [2.081, 10.299, 1.066], [0.0, 5.885, 5.328], [0.0, 7.356, 7.459], [2.081, 8.828, 7.459], [2.081, 10.299, 5.328], [4.161, 0.0, 1.066], [4.161, 1.471, 3.197], [6.242, 2.942, 3.197], [6.242, 4.414, 1.066], [4.161, 0.0, 5.328], [4.161, 1.471, 7.459], [6.242, 2.942, 7.459], [6.242, 4.414, 5.328], [4.161, 5.885, 1.066], [4.161, 7.356, 3.197], [6.242, 8.828, 3.197], [6.242, 10.299, 1.066], [4.161, 5.885, 5.328], [4.161, 7.356, 7.459], [6.242, 8.828, 7.459], [6.242, 10.299, 5.328]]}, "structure_after_relaxing": {"cell_A": [[8.323, 0.0, 0.0], [0.0, 11.77, 0.0], [0.0, 0.0, 8.554]], "symbols": ["Mg", "S", "Mg", "Se", "Mg", "Te", "Mg", "Te", "Mg", "Se", "Mg", "S", "Mg", "S", "Mg", "S", "Mg", "Se", "Mg", "Se", "Mg", "S", "Mg", "Te", "Mg", "Se", "Mg", "Se", "Mg", "Se", "Mg", "Te"], "positions_A": [[0.066, -0.141, 1.248], [0.035, 1.382, 3.163], [2.023, 2.83, 3.079], [2.085, 4.42, 1.083], [0.172, -0.015, 5.183], [0.031, 1.378, 7.538], [2.255, 2.936, 7.591], [2.072, 4.417, 5.316], [0.015, 5.923, 0.995], [0.06, 7.407, 3.135], [2.094, 8.986, 3.194], [2.09, 10.267, 1.08], [0.001, 6.19, 5.419], [0.055, 7.423, 7.559], [2.014, 8.954, 7.516], [2.1, 10.259, 5.347], [4.09, -0.072, 1.0], [4.127, 1.364, 3.153], [6.3, 2.775, 3.083], [6.24, 4.412, 1.081], [3.989, 0.081, 5.416], [4.128, 1.372, 7.539], [6.068, 2.88, 7.585], [6.249, 4.407, 5.316], [4.15, 5.905, 1.088], [4.105, 7.42, 3.141], [6.237, 8.769, 3.079], [6.229, 10.29, 1.065], [4.16, 6.145, 5.343], [4.103, 7.427, 7.562], [6.305, 8.725, 7.617], [6.222, 10.26, 5.353]]}}, "superlattice_before_relaxing": {"cell_A": [[8.323, 0.0, 0.0], [0.0, 11.77, 0.0], [0.0, 0.0, 33.562]], "symbols": ["Al", "As", "Al", "Sb", "Al", "As", "Al", "As", "Al", "As", "Al", "Sb", "Ga", "As", "Ga", "As", "Al", "As", "Al", "Sb", "Ga", "Sb", "Ga", "As", "Ga", "As", "Ga", "Sb", "Ga", "Sb", "Ga", "As", "Al", "As", "Al", "Sb", "Al", "As", "Al", "As", "Al", "As", "Al", "Sb", "Ga", "As", "Ga", "As", "Al", "As", "Al", "Sb", "Ga", "Sb", "Ga", "As", "Ga", "As", "Ga", "Sb", "Ga", "Sb", "Ga", "As", "Mg", "S", "Mg", "Se", "Mg", "Te", "Mg", "Te", "Mg", "Se", "Mg", "S", "Mg", "S", "Mg", "S", "Mg", "Se", "Mg", "Se", "Mg", "S", "Mg", "Te", "Mg", "Se", "Mg", "Se", "Mg", "Se", "Mg", "Te", "Mg", "S", "Mg", "Se", "Mg", "Te", "Mg", "Te", "Mg", "Se", "Mg", "S", "Mg", "S", "Mg", "S", "Mg", "Se", "Mg", "Se", "Mg", "S", "Mg", "Te", "Mg", "Se", "Mg", "Se", "Mg", "Se", "Mg", "Te"], "positions_A": [[8.322, 0.182, 1.035], [0.002, 1.473, 3.149], [2.063, 2.862, 3.2], [2.048, 4.424, 1.056], [8.321, 11.739, 5.116], [8.316, 1.476, 7.122], [1.974, 2.969, 7.071], [2.047, 4.422, 5.1], [0.002, 6.084, 1.035], [8.321, 7.364, 3.151], [2.068, 8.735, 3.202], [2.045, 10.289, 1.051], [8.319, 5.861, 5.115], [0.002, 7.372, 7.12], [1.997, 8.847, 7.074], [2.049, 10.304, 5.096], [4.161, 0.076, 1.15], [4.161, 1.474, 3.178], [6.261, 2.853, 3.197], [6.28, 4.421, 1.054], [4.165, 11.64, 5.079], [4.162, 1.48, 7.147], [6.326, 2.969, 7.083], [6.277, 4.412, 5.099], [4.166, 5.958, 1.133], [4.166, 7.346, 3.17], [6.257, 8.745, 3.19], [6.275, 10.29, 1.052], [4.168, 5.757, 5.074], [4.163, 7.358, 7.147], [6.329, 8.843, 7.077], [6.273, 10.298, 5.1], [8.322, 0.182, 9.261], [0.002, 1.473, 11.376], [2.063, 2.862, 11.427], [2.048, 4.424, 9.283], [8.321, 11.739, 13.343], [8.316, 1.476, 15.349], [1.974, 2.969, 15.298], [2.047, 4.422, 13.327], [0.002, 6.084, 9.261], [8.321, 7.364, 11.378], [2.068, 8.735, 11.429], [2.045, 10.289, 9.278], [8.319, 5.861, 13.342], [0.002, 7.372, 15.346], [1.997, 8.847, 15.301], [2.049, 10.304, 13.322], [4.161, 0.076, 9.376], [4.161, 1.474, 11.404], [6.261, 2.853, 11.424], [6.28, 4.421, 9.281], [4.165, 11.64, 13.306], [4.162, 1.48, 15.373], [6.326, 2.969, 15.309], [6.277, 4.412, 13.325], [4.166, 5.958, 9.359], [4.166, 7.346, 11.397], [6.257, 8.745, 11.417], [6.275, 10.29, 9.279], [4.168, 5.757, 13.3], [4.163, 7.358, 15.374], [6.329, 8.843, 15.303], [6.273, 10.298, 13.326], [0.066, 11.629, 17.701], [0.035, 1.382, 19.616], [2.023, 2.83, 19.532], [2.085, 4.42, 17.536], [0.172, 11.755, 21.636], [0.031, 1.378, 23.991], [2.255, 2.936, 24.044], [2.072, 4.417, 21.769], [0.015, 5.923, 17.448], [0.06, 7.407, 19.588], [2.094, 8.986, 19.647], [2.09, 10.267, 17.533], [0.001, 6.19, 21.872], [0.055, 7.423, 24.012], [2.014, 8.954, 23.969], [2.1, 10.259, 21.8], [4.09, 11.698, 17.453], [4.127, 1.364, 19.606], [6.3, 2.775, 19.536], [6.24, 4.412, 17.534], [3.989, 0.081, 21.87], [4.128, 1.372, 23.992], [6.068, 2.88, 24.038], [6.249, 4.407, 21.769], [4.15, 5.905, 17.541], [4.105, 7.42, 19.594], [6.237, 8.769, 19.533], [6.229, 10.29, 17.518], [4.16, 6.145, 21.796], [4.103, 7.427, 24.015], [6.305, 8.725, 24.071], [6.222, 10.26, 21.807], [0.066, 11.629, 26.255], [0.035, 1.382, 28.171], [2.023, 2.83, 28.086], [2.085, 4.42, 26.091], [0.172, 11.755, 30.19], [0.031, 1.378, 32.546], [2.255, 2.936, 32.598], [2.072, 4.417, 30.323], [0.015, 5.923, 26.002], [0.06, 7.407, 28.142], [2.094, 8.986, 28.202], [2.09, 10.267, 26.088], [0.001, 6.19, 30.426], [0.055, 7.423, 32.567], [2.014, 8.954, 32.524], [2.1, 10.259, 30.355], [4.09, 11.698, 26.008], [4.127, 1.364, 28.161], [6.3, 2.775, 28.091], [6.24, 4.412, 26.089], [3.989, 0.081, 30.424], [4.128, 1.372, 32.546], [6.068, 2.88, 32.593], [6.249, 4.407, 30.324], [4.15, 5.905, 26.096], [4.105, 7.42, 28.149], [6.237, 8.769, 28.087], [6.229, 10.29, 26.073], [4.16, 6.145, 30.35], [4.103, 7.427, 32.569], [6.305, 8.725, 32.625], [6.222, 10.26, 30.361]]}, "superlattice_after_relaxing": {"cell_A": [[8.323, 0.0, 0.0], [0.0, 11.77, 0.0], [0.0, 0.0, 33.562]], "symbols": ["Al", "As", "Al", "Sb", "Al", "As", "Al", "As", "Al", "As", "Al", "Sb", "Ga", "As", "Ga", "As", "Al", "As", "Al", "Sb", "Ga", "Sb", "Ga", "As", "Ga", "As", "Ga", "Sb", "Ga", "Sb", "Ga", "As", "Al", "As", "Al", "Sb", "Al", "As", "Al", "As", "Al", "As", "Al", "Sb", "Ga", "As", "Ga", "As", "Al", "As", "Al", "Sb", "Ga", "Sb", "Ga", "As", "Ga", "As", "Ga", "Sb", "Ga", "Sb", "Ga", "As", "Mg", "S", "Mg", "Se", "Mg", "Te", "Mg", "Te", "Mg", "Se", "Mg", "S", "Mg", "S", "Mg", "S", "Mg", "Se", "Mg", "Se", "Mg", "S", "Mg", "Te", "Mg", "Se", "Mg", "Se", "Mg", "Se", "Mg", "Te", "Mg", "S", "Mg", "Se", "Mg", "Te", "Mg", "Te", "Mg", "Se", "Mg", "S", "Mg", "S", "Mg", "S", "Mg", "Se", "Mg", "Se", "Mg", "S", "Mg", "Te", "Mg", "Se", "Mg", "Se", "Mg", "Se", "Mg", "Te"], "positions_A": [[8.338, 0.101, 1.306], [-0.0, 1.644, 3.22], [2.071, 3.033, 3.262], [2.083, 4.556, 1.111], [8.32, 11.91, 5.186], [8.318, 1.629, 7.191], [1.972, 3.119, 7.142], [2.04, 4.569, 5.175], [0.015, 6.144, 1.068], [8.319, 7.524, 3.139], [2.079, 8.895, 3.253], [2.108, 10.354, 1.064], [8.319, 6.023, 5.123], [0.001, 7.528, 7.145], [1.997, 9.006, 7.133], [2.042, 10.463, 5.15], [4.151, 0.208, 1.099], [4.162, 1.643, 3.127], [6.253, 3.044, 3.227], [6.245, 4.564, 1.053], [4.165, 11.802, 5.057], [4.159, 1.627, 7.151], [6.326, 3.116, 7.146], [6.282, 4.559, 5.161], [4.156, 6.088, 1.244], [4.167, 7.518, 3.236], [6.243, 8.916, 3.275], [6.22, 10.382, 1.121], [4.166, 5.892, 5.112], [4.161, 7.508, 7.182], [6.325, 8.998, 7.141], [6.279, 10.462, 5.177], [8.322, 0.328, 9.313], [0.003, 1.621, 11.413], [2.064, 3.011, 11.498], [2.046, 4.572, 9.353], [8.329, 11.893, 13.373], [8.345, 1.569, 15.374], [1.987, 3.035, 15.319], [2.054, 4.569, 13.41], [0.002, 6.233, 9.284], [8.321, 7.506, 11.402], [2.069, 8.878, 11.513], [2.045, 10.436, 9.355], [8.328, 6.021, 13.373], [0.0, 7.468, 15.399], [2.007, 8.899, 15.367], [2.054, 10.44, 13.436], [4.158, 0.227, 9.394], [4.16, 1.622, 11.427], [6.26, 3.007, 11.5], [6.28, 4.568, 9.347], [4.162, 11.809, 13.343], [4.149, 1.534, 15.481], [6.329, 2.979, 15.313], [6.274, 4.561, 13.425], [4.164, 6.102, 9.391], [4.165, 7.489, 11.429], [6.255, 8.891, 11.476], [6.273, 10.441, 9.343], [4.162, 5.93, 13.345], [4.171, 7.419, 15.494], [6.324, 8.893, 15.272], [6.271, 10.453, 13.385], [0.089, 11.72, 17.42], [0.039, 1.221, 19.527], [2.008, 2.66, 19.458], [2.01, 4.265, 17.444], [0.165, 11.603, 21.547], [0.024, 1.23, 23.907], [2.248, 2.787, 23.976], [2.083, 4.271, 21.689], [-0.007, 5.88, 17.486], [0.06, 7.279, 19.633], [2.074, 8.856, 19.591], [2.021, 10.168, 17.477], [0.002, 6.026, 21.876], [0.047, 7.286, 23.991], [2.0, 8.812, 23.907], [2.092, 10.114, 21.754], [4.087, 11.505, 17.579], [4.117, 1.221, 19.679], [6.311, 2.585, 19.496], [6.315, 4.237, 17.504], [3.983, -0.08, 21.895], [4.126, 1.234, 23.989], [6.065, 2.738, 23.971], [6.238, 4.266, 21.7], [4.17, 5.66, 17.63], [4.104, 7.298, 19.587], [6.253, 8.632, 19.413], [6.312, 10.212, 17.407], [4.158, 6.022, 21.78], [4.102, 7.296, 23.993], [6.307, 8.605, 24.005], [6.215, 10.107, 21.715], [0.071, 11.492, 26.179], [0.034, 1.239, 28.106], [2.022, 2.68, 27.996], [2.08, 4.277, 26.016], [0.164, 11.644, 30.149], [0.019, 1.333, 32.512], [2.281, 2.86, 32.549], [2.08, 4.261, 30.23], [0.022, 5.795, 25.976], [0.063, 7.257, 28.131], [2.101, 8.832, 28.107], [2.088, 10.128, 26.016], [0.003, 6.005, 30.41], [0.047, 7.294, 32.556], [2.02, 8.824, 32.327], [2.09, 10.148, 30.212], [4.082, 11.564, 25.995], [4.128, 1.223, 28.144], [6.302, 2.624, 27.994], [6.244, 4.276, 26.011], [3.997, -0.08, 30.405], [4.14, 1.267, 32.545], [6.042, 2.821, 32.496], [6.246, 4.265, 30.195], [4.145, 5.756, 26.062], [4.109, 7.27, 28.119], [6.24, 8.619, 28.026], [6.228, 10.153, 26.019], [4.161, 5.989, 30.324], [4.106, 7.303, 32.542], [6.294, 8.624, 32.583], [6.236, 10.124, 30.294]]}, "run_times": ["r²SCAN+rVV10 relaxation of a strained layer in VASP, 2 runs (32 atoms): 1,576 to 4,472 s each on 16 vCPUs (AMD EPYC, Intel Xeon).", "r²SCAN and HSE06 levels of a strained layer in VASP, 2 runs (32 atoms): 786 to 1,678 s each on 16 vCPUs (AMD EPYC).", "r²SCAN levels of a strained layer, without and with spin–orbit coupling, in VASP, 2 runs (32 atoms): 307 to 617 s each on 16 vCPUs (AMD EPYC, Intel Xeon).", "r²SCAN relaxation of the superlattice in VASP (128 atoms): 5,497 s on 60 vCPUs (Intel Xeon)."]}